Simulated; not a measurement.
{"material": "amorphous Si₄O₅N₂", "defect": "electrons trapped by the film itself, singly and as a closed-shell pair", "method": "These results are calculated by density functional theory, in the hybrid HSE06 unless a key names another functional. The film is modelled by 6 periodic cells, with no surface, which were chosen from 32 for a low energy, a wide gap and few dangling bonds. First learned NEP potentials quenched them from the melt at about 4 K/ps and a chosen density, with springs against gas molecules, and the learned PET-MAD-S 1.6 annealed those. r²SCAN then aged each by keeping whichever of over 100 local disturbances lowered it, and r²SCAN+rVV10 relaxed it to zero stress. Plain r²SCAN then relaxed its atoms once more. Each site is one cell, with the deepest trap that was found in it at each charge. A pair can lie elsewhere than a single carrier, or switch several bonds, so U needn't be one trap's. Our plane-wave PAW DFT code relaxed each charge at fixed volume and spin, first in r²SCAN (500 eV) from distorted starts and from the neighbouring charges' structures, and then in HSE06 (450 eV) from the best of those, at the k-point (¼, ¼, ¼), with Γ too for the band edges. Spin–orbit coupling and zero-point motion are left out. Charged cells have Kumagai and Oba's correction, and vertical levels that of Gake et al., both in our own code, with the film's dielectric constants from perturbation theory in r²SCAN, at Γ in one to three of its cells.", "known_error": "In our tests, mostly on vacancies, H and main-group guests in oxides and nitrides, a site's thermodynamic level in HSE06 moved by 0.05 eV in VASP at the same structures (root mean square), by 0.2 in a cell four times as large, and by 0.2 with 60% more starts, which moved a mean of six sites by 0.1. Most hardly moved, and a few by 1 eV or more. Those starts moved HSE06's vertical levels by 0.4 eV, and formation energies in both HSE06 and r²SCAN by 0.2, apart from two sites in Si₃N₄. Where we compared them, HSE06's gaps of such cells lay from about 1.5 eV under measured ones (SiO₂ and AlN) to about 1 over (Nb₂O₅), so whether a level near an edge is in a real film's gap isn't settled.", "check_against_measurements": "We found no measured level of an identified defect in an amorphous nitride. In HSE06, eleven vertical levels in amorphous oxides were 0.9 eV from measured absorption, photoemission and detrapping energies (root mean square), which misses our bar of 0.6, though an absorption also has the attraction that these leave out. The error in a change was 1.2 eV, against 2.1 for predicting none. HSE06's thermodynamic levels in two silicate glasses failed against redox potentials in melts: under 80% of pairs were in order, and changes were worse than predicting none. A melt compensates each charge and these cells don't, and the errors follow the defect's charge, by about 1 eV for each unit.", "warnings": ["Some of these results are doubtful; see the notes after them."], "definitions": "A level is the Fermi level at which two relaxed charges are equal in energy, whatever barrier lies between them. A vertical level keeps the atoms of its first charge, and has no attraction between electron and hole. Each method's edges are its own highest filled and lowest empty levels of the same cell with nothing added. They can be tail states, and they and the film's own traps can lie on the miscoordinated atoms that a fast quench leaves. U is the level at which a charge gains an electron less that at which it loses one. A carrier counts as spread if under about half of it lies in a sphere of 15 atoms' volume. So small a cell can't hold a shallow, hydrogen-like state. A state with no unpaired electron is spin-restricted. Each method has its own state of each charge, which is the lowest that it found, except that one with a spread carrier has to be 0.7 eV lower to count. Charges that weren't tried can be lower, as the film itself can trap further carriers. A bond is any contact within 0.45 Å of the covalent radii's sum that no third atom bridges at over 80°.", "charges_tried": ["0", "−1", "−2"], "sites": 6, "levels": [{"charges": "0/−1", "above_valence_edge_in_hse06_ev": {"mean": 4.62, "standard_deviation": 0.86, "sites": 6}, "below_conduction_edge_in_hse06_ev": {"mean": 0.84, "standard_deviation": 0.58, "sites": 6}, "above_valence_edge_by_site_in_hse06_ev": [5.84, 4.3, 3.38, 5.31, 4.32, 4.56], "above_valence_edge_in_r2scan_ev": {"mean": 3.82, "standard_deviation": 0.87, "sites": 6}}, {"charges": "−1/−2", "above_valence_edge_in_hse06_ev": {"mean": 4.15, "standard_deviation": 0.75, "sites": 6}, "below_conduction_edge_in_hse06_ev": {"mean": 1.3, "standard_deviation": 0.67, "sites": 6}, "above_valence_edge_by_site_in_hse06_ev": [3.72, 3.64, 3.84, 4.88, 3.53, 5.31], "above_valence_edge_in_r2scan_ev": {"mean": 3.5, "standard_deviation": 0.69, "sites": 6}}, {"charges": "0/−2", "above_valence_edge_in_hse06_ev": {"mean": 4.39, "standard_deviation": 0.62, "sites": 6}, "below_conduction_edge_in_hse06_ev": {"mean": 1.07, "standard_deviation": 0.36, "sites": 6}, "above_valence_edge_by_site_in_hse06_ev": [4.78, 3.97, 3.61, 5.09, 3.92, 4.94], "above_valence_edge_in_r2scan_ev": {"mean": 3.66, "standard_deviation": 0.59, "sites": 6}}], "vertical_levels": [{"from_charge": "−1", "to_charge": "0", "above_valence_edge_in_hse06_ev": {"mean": 1.94, "standard_deviation": 1.35, "sites": 6}, "below_conduction_edge_in_hse06_ev": {"mean": 3.51, "standard_deviation": 1.01, "sites": 6}, "above_valence_edge_by_site_in_hse06_ev": [3.91, 1.78, 0.74, 2.18, 0.22, 2.83]}, {"from_charge": "−1", "to_charge": "−2", "above_valence_edge_in_hse06_ev": {"mean": 6.21, "standard_deviation": 0.89, "sites": 6}, "below_conduction_edge_in_hse06_ev": {"mean": -0.75, "standard_deviation": 0.55, "sites": 6}, "above_valence_edge_by_site_in_hse06_ev": [7.2, 5.97, 5.45, 6.6, 4.99, 7.03], "notes_on_hse06": ["At 5 of the 6 sites it lies within the conduction band."]}, {"from_charge": "−2", "to_charge": "−1", "above_valence_edge_in_hse06_ev": {"mean": 2.16, "standard_deviation": 0.71, "sites": 4}, "below_conduction_edge_in_hse06_ev": {"mean": 3.21, "standard_deviation": 0.52, "sites": 4}, "above_valence_edge_by_site_in_hse06_ev": [null, null, 1.44, 1.98, 2.07, 3.14], "notes_on_hse06": ["At 2 of the 6 sites there is no value, as a carrier lay away from the defect, the orbital nearest the gap wasn't the defect's, the changed state wasn't found on it, or a calculation failed. The mean leaves such sites out."]}], "u_by_charge_in_hse06_ev": {"−1": {"mean": -0.46, "standard_deviation": 1.02, "sites": 6}}, "states_in_hse06": [{"charge": "0", "sites_where_it_is_the_lowest_of_the_charges_tried_somewhere_in_the_gap": 6, "sites_by_unpaired_electrons": {"0": 6}}, {"charge": "−1", "sites_by_where_its_carriers_lie": {"bound": 6}, "sites_where_it_is_the_lowest_of_the_charges_tried_somewhere_in_the_gap": 2, "sites_by_unpaired_electrons": {"1": 6}, "sites_by_element_with_most_spin": {"Si": 6}}, {"charge": "−2", "sites_by_where_its_carriers_lie": {"bound": 6}, "sites_where_it_is_the_lowest_of_the_charges_tried_somewhere_in_the_gap": 6, "sites_by_unpaired_electrons": {"0": 6}}], "film": {"cells": 6, "atoms_in_a_cell": {"N": 20, "O": 50, "Si": 40}, "atoms_of_all_its_cells_by_number_of_bonds_in_r2scan": {"N": {"2": 3, "3": 117}, "O": {"2": 298, "3": 2}, "Si": {"3": 1, "4": 239}}, "density_in_r2scan_rvv10_g_per_cm3": 2.5, "static_dielectric_constant_in_r2scan": 4.69, "electronic_dielectric_constant_in_r2scan": 2.55, "gap_in_hse06_ev": 5.45, "gap_in_r2scan_ev": 4.48}, "notes_on_the_results": {"warnings": ["HSE06 often shares a hole between two O in silica, as at five of our six sites of Al there, where spin resonance finds it on one."]}, "run_times": ["a batch of r²SCAN relaxations in our DFT code, 68 runs (110 atoms): 12 to 924 s each on 16 vCPUs (AMD EPYC).", "a batch of r²SCAN single points in our DFT code, 6 runs (110 atoms): 8 to 16 s each on 16 vCPUs (AMD EPYC).", "a batch of HSE06 relaxations in our DFT code, 24 runs (110 atoms): 62 to 1,715 s each on 16 vCPUs (AMD EPYC).", "a batch of HSE06 single points in our DFT code, 12 runs (110 atoms): 26 to 476 s each on 16 vCPUs (AMD EPYC)."]}